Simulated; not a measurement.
{"formula": "Sn4AsSeS2", "space_group": "P2/m", "property": "Mössbauer parameters", "of": {"nucleus": "119Sn"}, "method": {"name": "r²SCAN+rVV10", "program": "dft", "known_error": "In our tests its isomer shifts missed 27 measured ones by 0.12 mm/s on average, and its splittings were typically a quarter off, and too large for tin(II)."}, "notes": ["The parameters are for atoms at rest. Velocities are for the γ ray of 23.87 keV. The splitting has the sign of eQVzz, for the excited level's tabulated quadrupole moment Q of −132 mb (Stone, IAEA, INDC(NDS)-0833, 2021). A site's number counts its element's sites in the structure's order.", "The isomer shift is against CaSnO₃ or SnO₂, from the density at the nucleus by a straight line that is fitted to the measured shifts of 27 sites. How well it ranks similar crystals hasn't been tested.", "Spin–orbit coupling is left out, which can move the gradients at and beside Sn. In our tests it moved some heavy elements' by next to nothing, and Bi's in Bi₂Se₃ by over half."], "structure": {"cell": {"a": 7.087, "b": 4.097, "c": 7.141, "beta": 109.63}, "sites": [["Sn", "2m", 0.2554, 0, 0.7579], ["Sn", "2n", 0.2495, 0.5, 0.2434], ["As", "1a", 0, 0, 0], ["Se", "1f", 0, 0.5, 0.5], ["S", "1e", 0.5, 0.5, 0], ["S", "1g", 0.5, 0, 0.5]], "relaxed_in": "r²SCAN+rVV10", "starting_structure": "a calculated one from the Alexandria database"}, "values": {"sites": {"Sn1": {"isomer_shift_mm_per_s": 3.49, "quadrupole_splitting_mm_per_s": 0.61, "Vzz_1e21_V_per_m2": -7.35, "asymmetry": 0.01, "Vzz_axis": "along its bonds to As and S"}, "Sn2": {"isomer_shift_mm_per_s": 3.26, "quadrupole_splitting_mm_per_s": -0.65, "Vzz_1e21_V_per_m2": 7.74, "asymmetry": 0.2, "Vzz_axis": "along its bonds to S and Se"}}, "mean_isomer_shift_mm_per_s": 3.37}, "ground_state": {"method": "r²SCAN+rVV10", "program": "dft", "energy_above_hull_meV_per_atom": 90, "magnetic_order": "none"}, "notes_on_the_results": {"notes": ["By Löwdin's projections, Sn1's valence shell holds 1.82 s and 1.79 p electrons, of which the p orbital along the axis of Vzz holds 0.64 electrons, and the two across it 0.57 each on average; Sn2's valence shell holds 1.77 s and 1.84 p electrons, of which the p orbital along the axis of Vzz holds 0.56 electrons, and the two across it 0.64 each on average. These counts move charge from anions to cations, so they compare only between sites with like neighbours, and to about 0.03 electron. In our tests an imbalance of under 0.2 electron followed the gradient poorly. In a few test crystals an s electron was worth about +3.6 mm/s of shift, and a p electron −0.4."]}, "run_times": {"this_property": ["r²SCAN+rVV10 single point with electric field gradients, 2 runs (8 atoms): 18 s (960 k-points) and 22 s (1,920 k-points) on 16 vCPUs (AMD EPYC).", "r²SCAN+rVV10 single point (8 atoms, 432 k-points): 14 s on 16 vCPUs (AMD EPYC).", "Together these used 14 vCPU-minutes."]}}